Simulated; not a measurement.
{"formula": "Sm10S19", "space_group": "P4_2/n", "property": "electric field gradients and quadrupole couplings", "method": {"name": "r²SCAN", "program": "our DFT code", "known_error": "In our tests on 74 crystals, 83 quadrupole couplings of various elements lay typically 10% from the measured ones, and within 25% four times in five, though small ones can be far off."}, "notes": ["The gradients are for atoms at rest. Vzz is the tensor's principal value of largest size. A coupling is the size of eQVzz/h, for the isotope's tabulated quadrupole moment Q (Stone, IAEA, INDC(NDS)-0833, 2021). A site's number counts its element's sites in the structure's order.", "Any hyperfine field from the 4f moments of Sm is left out.", "The remaining notes are on the crystal's structure and ground state.", "Sm is calculated as trivalent, with its 4f electrons held in the core, so their moment and levels are left out. Its PAW file is pslibrary's, regenerated with an added f projector that was set by agreement with VASP.", "Sm's empty 4f level may really lie below the conduction band, and narrow the gap."], "values": {"sites": {"Sm1": {"Vzz_1e21_V_per_m2": null}, "Sm2": {"Vzz_1e21_V_per_m2": null}, "Sm3": {"Vzz_1e21_V_per_m2": null}, "S1": {"Vzz_1e21_V_per_m2": -1.09, "asymmetry": 0.0, "Vzz_axis": "along c", "isotope": "33S", "quadrupole_coupling_size_MHz": 1.83, "highest_NQR_line_MHz": 0.917}, "S2": {"Vzz_1e21_V_per_m2": -2.93, "asymmetry": 0.21, "Vzz_axis": "along c (towards a neighbouring Sm)", "isotope": "33S", "quadrupole_coupling_size_MHz": 4.92, "highest_NQR_line_MHz": 2.48}, "S3": {"Vzz_1e21_V_per_m2": 25.7, "asymmetry": 0.28, "Vzz_axis": "at right angles to c (towards a neighbouring S)", "isotope": "33S", "quadrupole_coupling_size_MHz": 43.1, "highest_NQR_line_MHz": 21.8}, "S4": {"Vzz_1e21_V_per_m2": -3.59, "asymmetry": 0.14, "Vzz_axis": "towards a neighbouring Sm", "isotope": "33S", "quadrupole_coupling_size_MHz": 6.03, "highest_NQR_line_MHz": 3.02}, "S5": {"Vzz_1e21_V_per_m2": -2.86, "asymmetry": 0.19, "Vzz_axis": "towards a neighbouring Sm", "isotope": "33S", "quadrupole_coupling_size_MHz": 4.79, "highest_NQR_line_MHz": 2.41}, "S6": {"Vzz_1e21_V_per_m2": 21.5, "asymmetry": 0.17, "Vzz_axis": "at right angles to c (towards a neighbouring S)", "isotope": "33S", "quadrupole_coupling_size_MHz": 36.1, "highest_NQR_line_MHz": 18.2}}}, "structure": {"origin_choice": 2, "cell": {"a": 8.839, "c": 16.031}, "sites": [["Sm", "4e", 0.75, 0.25, 0.1147], ["Sm", "8g", 0.0409, 0.1517, 0.3778], ["Sm", "8g", 0.0551, 0.1454, 0.8968], ["S", "2a", 0.25, 0.25, 0.25], ["S", "4e", 0.75, 0.25, 0.4346], ["S", "8g", 0.0297, 0.6962, 0.2507], ["S", "8g", 0.0488, 0.1518, 0.0731], ["S", "8g", 0.0534, 0.1485, 0.5619], ["S", "8g", 0.0755, 0.6131, 0.75]], "relaxed_in": "r²SCAN", "starting_structure": "a measured one from the Crystallography Open Database"}, "ground_state": {"method": "r²SCAN", "program": "our DFT code", "energy_above_hull_meV_per_atom": 0, "magnetic_order_without_4f_moments": "none"}, "notes_on_the_results": {"notes": ["In 10²¹ V/m², Vzz comes out as +3.44 (asymmetry 0.37) at Sm1, −7.49 (asymmetry 0.58) at Sm2 and +7.81 (asymmetry 0.61) at Sm3. That isn't given as a value, since the 4f electrons are frozen as a round shell, which leaves out their own gradient.", "By Löwdin's projections, S3's p orbital along the axis of Vzz holds 1.05 electrons, and the two across it 1.68 each on average; S4's p orbital along the axis of Vzz holds 1.64 electrons, and the two across it 1.58 each on average; S6's p orbital along the axis of Vzz holds 1.11 electrons, and the two across it 1.64 each on average. These counts move charge from anions to cations, so they compare only between sites with like neighbours, and to about 0.03 electron. In our tests such counts followed large changes of a gradient, but not always those of about 10%.", "The remaining notes are on the crystal's structure and ground state.", "At its size, the gap in r²SCAN is typically 20 to 40% too narrow, by our tests, and can be under half the real one."]}, "run_times": {"this_property": ["Our DFT code, r²SCAN single point with electric field gradients (58 atoms, 36 k-points): 23 s on 16 vCPUs (Intel Xeon).", "Our DFT code, r²SCAN single point (58 atoms, 36 k-points): 54 s on 16 vCPUs (Intel Xeon).", "Together these used 21 vCPU-minutes."]}}